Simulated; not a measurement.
{"formula": "CaLa2ZnN", "space_group": "P4/mmm", "property": "electric field gradients and quadrupole couplings", "method": {"name": "r²SCAN+rVV10", "program": "dft", "known_error": "In our tests on 74 crystals, 83 quadrupole couplings of various elements lay typically 10% from the measured ones, and within 25% four times in five, though small ones can be far off."}, "notes": ["The gradients are for atoms at rest. Vzz is the tensor's principal value of largest size. A coupling is the size of eQVzz/h, for the isotope's tabulated quadrupole moment Q (Stone, IAEA, INDC(NDS)-0833, 2021)."], "caution": "Some of these results are doubtful; see the notes after them.", "values": {"sites": {"Ca": {"Vzz_1e21_V_per_m2": -7.86, "asymmetry": 0.0, "isotope": "43Ca", "quadrupole_coupling_size_MHz": 7.75, "highest_NQR_line_MHz": 1.66}, "La": {"Vzz_1e21_V_per_m2": -30.5, "asymmetry": 0.25, "isotope": "139La", "quadrupole_coupling_size_MHz": 152, "highest_NQR_line_MHz": 32.4}, "Zn": {"Vzz_1e21_V_per_m2": 1.91, "asymmetry": 0.0, "isotope": "67Zn", "quadrupole_coupling_size_MHz": 5.62, "highest_NQR_line_MHz": 1.69}, "N": {"Vzz_1e21_V_per_m2": 1.5, "asymmetry": 0.0, "Vzz_axis": "along c (towards a neighbouring Ca)", "isotope": "14N", "quadrupole_coupling_size_MHz": 0.743, "highest_NQR_line_MHz": 0.557}}}, "structure": {"cell": {"a": 5.071, "c": 4.814}, "sites": [["Ca", "1a", 0, 0, 0], ["La", "2e", 0, 0.5, 0.5], ["Zn", "1c", 0.5, 0.5, 0], ["N", "1b", 0, 0, 0.5]], "relaxed_in": "r²SCAN+rVV10", "starting_structure": "a calculated one from the Alexandria database"}, "ground_state": {"method": "r²SCAN+rVV10", "program": "dft", "energy_above_hull_meV_per_atom": 55, "magnetic_order": "none"}, "notes_on_the_results": {"notes": ["By Löwdin's projections, N's p orbital along the axis of Vzz holds 1.39 electrons, and the two across it 1.40 each on average. These counts move charge from anions to cations, so they compare only between sites with like neighbours, and to about 0.03 electron. In our tests an imbalance of under 0.2 electron followed the gradient poorly.", "At Ca, La and Zn, a coarser mesh of k-points may change the gradient by up to a quarter, or by 0.04 × 10²¹ V/m² where it is small."]}, "run_times": {"this_property": ["r²SCAN+rVV10 single point with electric field gradients (5 atoms, 3,168 k-points): 11 s on 16 vCPUs (AMD EPYC).", "r²SCAN+rVV10 single point with electric field gradients (5 atoms, 1,458 k-points): 18 s on 4 vCPUs (AMD EPYC).", "r²SCAN+rVV10 single point (5 atoms, 686 k-points): 15 s on 4 vCPUs (AMD EPYC).", "Together these used 5.1 vCPU-minutes."]}}